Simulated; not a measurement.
{"material": "amorphous Ge₄₈As₂₀Se₃₂", "family": "selector and phase-change alloys", "design": {"base": "Ge", "second": "Se", "second_percent": 32, "third": "As", "third_percent": 20, "fourth": null, "fourth_percent": 0}, "nominal_atomic_percent": {"As": 20.0, "Ge": 48.0, "Se": 32.0}, "method": "A learned potential (a NEP) cooled 6 melts of about 100 atoms (starting temperature 1200 K) at 0.7 K/ps, under 0.3 GPa, and another, PET-MAD, annealed them. r²SCAN+rVV10 then relaxed each glass's atoms and volume at 0 K. The melts were cooled under a load, which was chosen to bring six trial glasses near their measured densities. So fast a quench leaves more disorder than a real glass has, and the composition may really crystallise or unmix. The cells were relaxed in r²SCAN+rVV10 at one k-point, without spin, first by VASP and then more tightly by our DFT code, which moved a cell's atoms by up to 0.80 Å. The density, the neighbours, the spectrum and HSE06's levels are our DFT code's, of the cells as it left them. The moduli, the formation energy and any dielectric constant are VASP's, of the cells as VASP had left them. A cell counts as relaxed if no force is over 0.15 eV/Å. A learned potential proposes how the ions follow a strain or a field, and directions in which it slides are pinned. That can leave one cell's modulus a fifth too high. The moduli are Voigt's averages, an upper bound. Neighbours are counted within 0.4 Å of the sum of their covalent radii but not across four-membered rings, and their means are over the atoms. The mean bond length averages each kind of bond's median. The formation energy is from the elements' crystals and molecules, whose runs had their own cutoff and k-meshes, with no correction. The electrons' responses are plain r²SCAN's. The spectrum is our DFT code's, of independent electrons on a 2×2×2 mesh, with the empty bands raised by HSE06's shift. Tauc's line is fitted where α is 100,000 to 400,000 per cm. The index is at 1550 nm, from that spectrum alone. The index leaves out the defects' absorption, below the Tauc gap or under 0.25 eV in r²SCAN. A nearly gapless cell's index can be a fifth from the others'. In plain r²SCAN the mean gap of the cells is 0.42 eV at Γ, but 0.20 eV on the spectrum's mesh, so a gap at Γ can overstate a cell's band gap.", "check_against_measurements": {"summary": "Against measurements on chalcogenide films and glasses, this method's mean error, and its root-mean-square error in a change, were: density 3% low and 4% (32 cases, and 1 with no value); Young's modulus 14% low and 20% (32 cases); index 7% high and 11% (18 cases); dielectric constant κ 4% high and 24% (8 cases, and 2 with no value); Tauc gap 22% low and 29% (27 cases). Over amorphous materials of all sorts, they were 1% high and 2% for 50 bond lengths, and 1% high and 13% for 53 coordination numbers. Between like materials the Tauc gap did no better than predicting no change. There were too few cases to judge dielectric constant κ. No formation energy or thermal conductivity was compared. The check didn't have our DFT code's relaxation, spectra and levels, so the errors with those are untested.", "properties": {"density": {"bar": "met", "least_change_taken_as_resolved": "10%"}, "Young's modulus": {"bar": "missed, with an error in a change of 20%, against a bar of 13% and 44% for predicting no change", "least_change_taken_as_resolved": "22%"}, "refractive index": {"bar": "missed, with an error in a change of 11%, against a bar of 3.5% and 22% for predicting no change", "least_change_taken_as_resolved": "13%"}, "mean bond length": {"bar": "missed, with an error in a change of 2.7% among films, against a bar of 2% and 22% for predicting no change", "least_change_taken_as_resolved": "4%"}, "mean coordination number": {"bar": "missed, with an error in a change of 13% (15% among films), against a bar of 10% and 69% for predicting no change", "least_change_taken_as_resolved": "17%"}}, "failed": {"Tauc gap, between like materials": "an error in a change of 29%, against a bar of 9% and 24% for predicting no change"}}, "density_g_per_cm3": {"mean": 4.918, "standard_error": 0.022, "cells": 6}, "youngs_modulus_gpa": null, "refractive_index": null, "tauc_gap_ev": {"mean": 0.524, "standard_error": 0.036, "cells": 6}, "mean_coordination": {"mean": 3.183, "standard_error": 0.008, "cells": 6}, "mean_bond_length_angstrom": {"mean": 2.465, "standard_error": 0.003, "cells": 6}, "formation_energy_ev_per_atom": {"mean": -0.022, "standard_error": 0.004, "cells": 6}, "reuss_lower_bound_on_youngs_modulus_gpa": null, "neighbours": {"As": {"As": {"number": 0.883, "median_distance_angstrom": 2.483}, "Ge": {"number": 2.217, "median_distance_angstrom": 2.485}, "Se": {"number": 0.083, "median_distance_angstrom": 2.417}}, "Ge": {"As": {"number": 0.924, "median_distance_angstrom": 2.485}, "Ge": {"number": 1.403, "median_distance_angstrom": 2.508}, "Se": {"number": 1.472, "median_distance_angstrom": 2.43}}, "Se": {"As": {"number": 0.052, "median_distance_angstrom": 2.417}, "Ge": {"number": 2.208, "median_distance_angstrom": 2.43}}}, "spectrum": {"note": "Near and below the gap it includes the defect states that so fast a quench leaves. There one cell's transition can dominate, and so coarse a mesh can exaggerate it. Points that those lowest transitions dominate are left out.", "photon_energy_ev": [1.0, 1.5, 2.0, 2.5, 3.0, 3.5], "epsilon_2": [6.118, 7.644, 9.415, 10.866, 12.044, 12.91]}, "each_cells_hse06_gap_between_levels_at_gamma_ev": [0.613, 0.577, 0.613, 0.455, 0.933, 0.572], "hse06_shift_of_the_spectrum_ev": 0.298, "each_cells_refractive_index": [null, null, 4.407, 4.005, 3.923, 3.863], "notes_on_the_results": {"why_null": "Values of refractive_index and each_cells_refractive_index that aren't known to be sound are left out. Values of youngs_modulus_gpa and reuss_lower_bound_on_youngs_modulus_gpa that aren't known to be sound are left out.", "remarks": ["Cell 1 gave no response to a field. As VASP had left it, its gap in r²SCAN is under 0.25 eV on the spectrum's finer mesh, which is too narrow for a finite field, and its response is left out.", "Cell 2 gave no response to a field. As VASP had left it, its gap in r²SCAN is under 0.25 eV on the spectrum's finer mesh, which is too narrow for a finite field, and its response is left out.", "Cell 3 gave no response to a field. As VASP had left it, its gap in r²SCAN is under 0.25 eV on the spectrum's finer mesh, which is too narrow for a finite field, and its response is left out.", "Cell 4 gave no response to a field. As VASP had left it, its gap in r²SCAN is under 0.25 eV, which is too narrow for a finite field.", "HSE06's highest filled and lowest empty levels at Γ may be a defect's.", "HSE06's shift is how much further apart it puts the six levels on each side of the gap, on average, than r²SCAN does.", "Tauc's line is fitted to the cells' mean r²SCAN spectrum of independent electrons, raised by HSE06's shift, where α is 100,000 to 400,000 cm⁻¹.", "The cells that have a spectrum have a mean density of 4.918 g/cm³."]}, "run_times": ["melt and quench on a learned NEP in LAMMPS, and an anneal on PET-MAD-S 1.6, 6 runs (100 atoms): 1,179 to 1,798 s each on 4 vCPUs (AMD EPYC).", "r²SCAN+rVV10 relaxation in our DFT code, 6 runs (100 atoms): 58 to 167 s each on 8 vCPUs (AMD EPYC).", "r²SCAN optical spectrum and HSE06 levels in our DFT code, 6 runs (100 atoms): 101 to 230 s each on 16 vCPUs (AMD EPYC, Intel Xeon)."]}